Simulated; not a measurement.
{"step": "CH3C(CH)CHC(CH3)CH2O* + O* → CH3C(C)CHC(CH3)CH2O* + OH*", "face": "Ru(10-11)", "about": "Part of a network of reactions for the thermal atomic layer deposition of Ru on itself. The slab was cut from the crystal at rev-vdW-DF2's lattice (a = 2.711, c = 4.276 Å), and is 6.5 Å thick, with its lowest 50% of atoms held. In rev-vdW-DF2 its surface energy is 10% above that of the lowest face that was tried, (0001). In rev-vdW-DF2's tests of this slab with Cl, CO and an adatom, a finer k-mesh than the energies' moved an energy of adsorption by up to 0.02 eV (1.0%), a wider cell (where the site was the same) by 0.008 eV (0.4%), and more held layers by 0.09 eV (4.8%), where the percentages are of those energies' mean size.", "method": "Plane-wave PAW DFT in our DFT code. rev-vdW-DF2 made the structures and vibrations, from starts that learned potentials proposed, and r²SCAN+rVV10, optB88-vdW and RPBE are single points on those structures. optB88-vdW is close kin to rev-vdW-DF2, so their agreement shows little, and RPBE has no dispersion, so it binds large fragments too weakly. A star marks what is adsorbed. Each fragment is alone in its cell on a clean face, where a film that grows is crowded and rough. Energies are electronic, with no zero-point energy unless they say so. The slab is Ru56, with its lowest 28 atoms held, in a cell of 0.93 nm² by 25 Å, with a dipole correction. Its k-mesh is 2×2 shifted for structures and 3×3 for energies, which are extrapolated from a Gaussian smearing of 0.2 eV. Each energy had a search for lower electronic states. rev-vdW-DF2's also tested for a magnet, and the other methods have spin only where it found one. Wavenumbers are with the slab held still, so by the reduced mass the stretch of a bond to one of its atoms is too low, by up to about half where that atom is much the lighter. Reactants and products are each at their lowest found, and apart, from runs that aren't among those timed here. Atoms count as bonded within 1.22 times the sum of their covalent radii plus 0.1 Å, and hollows of different stacking aren't told apart.", "search": "The learned potential PET-MAD began 18 scans and 40 guesses with the bonds half made, and refined the lowest, which it also tried at 24 other places. Another learned potential climbed from 32 copies of the lowest tops. DFT tried 3 of the lowest paths, and a lower one may exist. Moves between sites and conformers are taken to be faster than the step. One calculator jumped between all these structures, which is the likely cause of any warning on its trajectory's energy.", "known_errors": ["Against 15 barriers of small molecules on Ru, Rh, Ir and NiAl, derived from measurements (three are those of functionals that match molecular beams, one of them RPBE), the mean absolute error was 0.41 eV (46% of the mean size) in rev-vdW-DF2, 0.50 (55%) in r²SCAN+rVV10, 0.35 (39%) in optB88-vdW and 0.16 (18%) in RPBE. On average rev-vdW-DF2 put the 7 from the gas 0.56 eV (77%) too low, the 5 splittings on the surface 0.29 eV (31%) too low and the 3 recombinations 0.28 eV (22%) too high. In rev-vdW-DF2, 29 differences between them of over 0.2 eV (0.87 on average) were 58% off, and 86% had the right sign. So rev-vdW-DF2 missed our pass mark (0.2 eV and 25%, with differences under 50% off and 85% right in sign). RPBE met it. Trends between faces are barely tested. No measured case had a halogen, a precursor or a large ligand, or was on Mo or a silicide.", "A random 162 steps were searched again on PET-MAD alone, about three times as hard and from another seed. In rev-vdW-DF2 its top was over 0.1 eV lower (about 14% of a typical barrier) in 24, and that much higher in 11. Only 10 of the lower ones were converged saddles that lead to the products, and those were at most 0.5 eV lower.", "As a test of the program alone, VASP made r²SCAN+rVV10 single points on the same structures for 1099 steps of smaller fragments without spin. Its barriers differed from our DFT code's by a mean 0.004 eV (0.6% of their mean size), and by at most 0.03."], "outcome": "The top is a saddle that was converged on DFT's forces, with a negative curvature along its mode. DFT relaxations from its two sides gave the structures before and after it. Those could stop at 0.05 eV/Å, so either may be a shelf and no true minimum.", "top_above_the_reactants_eV": {"rev-vdW-DF2": 1.34, "r²SCAN+rVV10": 1.48, "optB88-vdW": 1.31, "RPBE": 1.26, "range": "0.22 eV, 16% of their mean size (0.17 eV without RPBE)"}, "reaction_energy_eV": {"rev-vdW-DF2": 0.09, "r²SCAN+rVV10": 0.04, "optB88-vdW": 0.11, "RPBE": 0.15, "range": "0.11 eV, of values near zero (0.07 eV without RPBE)", "signs": "agree"}, "rates": {"about": "By transition-state theory, at kT/h over the highest in free energy of the top and the two sides, with no tunnelling, diffusion or count of equivalent paths. Where two fragments meet, a constant is per site, and is to be multiplied by both coverages. The adsorbate's atoms vibrate harmonically on a rigid slab, with imaginary modes and those under 50 cm⁻¹ raised to that, which understates the entropy of what is loosely bound.", "°C": [200, 300, 400], "forward": {"rev-vdW-DF2_zero_point_change_to_the_top_eV": -0.15, "rev-vdW-DF2_prefactor_over_the_top_at_300_°C_per_s": "1.7e+13", "log10_rate_constant_per_s": {"rev-vdW-DF2": [0.5, 2.8, 4.4], "r²SCAN+rVV10": [-1.0, 1.5, 3.3], "optB88-vdW": [0.8, 3.0, 4.6], "RPBE": [1.3, 3.5, 5.0], "range": [2.3, 2.0, 1.7], "range_without_RPBE": [1.8, 1.5, 1.3]}}, "backward": {"rev-vdW-DF2_zero_point_change_to_the_top_eV": -0.16, "rev-vdW-DF2_prefactor_over_the_top_at_300_°C_per_s": "8.9e+12", "log10_rate_constant_per_s": {"rev-vdW-DF2": [1.4, 3.4, 4.9], "r²SCAN+rVV10": [-0.7, 1.7, 3.4], "optB88-vdW": [1.9, 3.9, 5.3], "RPBE": [2.8, 4.6, 5.9], "range": [3.5, 2.9, 2.5], "range_without_RPBE": [2.6, 2.2, 1.9]}}}, "in_rev-vdW-DF2": {"apart": {"CH3C(CH)CHC(CH3)CH2O*": "C to 3 Ru; C to 1 Ru (×3); O to 2 Ru", "O*": "O to 3 Ru", "CH3C(C)CHC(CH3)CH2O*": "C to 4 Ru; C to 1 Ru (×3); O to 2 Ru", "OH*": "O to 3 Ru"}, "along_the_path": {"before": {"eV_against_the_top_on_the_structures_mesh": -1.16, "parting_C1–H2_Å": 1.12, "forming_H2–O19_Å": 3.59, "bonded": "C to 2 Ru; C to 1 Ru (×3); O to 2 Ru; O to 3 Ru"}, "top": {"eV_against_the_top_on_the_structures_mesh": 0.0, "parting_C1–H2_Å": 1.37, "forming_H2–O19_Å": 1.34, "bonded": "C to 3 Ru; C to 1 Ru (×2); C to 2 Ru; O to 2 Ru (×2)"}, "after": {"eV_against_the_top_on_the_structures_mesh": -0.64, "parting_C1–H2_Å": 2.22, "forming_H2–O19_Å": 0.99, "bonded": "C to 3 Ru; C to 1 Ru (×3); O to 2 Ru (×2)"}}, "at_the_top": {"bonds_to_the_slab_Å": {"C1–Ru(s)": [2.01, 2.17, 2.28], "C3–Ru(s)": [2.2], "C8–Ru(s)": [2.35, 2.53], "C10–Ru(s)": [2.12], "O18–Ru(s)": [2.05, 2.19], "O19–Ru(s)": [1.99, 1.99]}, "own_bonds_Å": {"C1–H2": 1.37, "C1–C3": 1.44, "C3–C4": 1.51, "C3–C8": 1.48, "C8–C10": 1.47, "C10–C11": 1.52, "C10–C15": 1.54, "C15–O18": 1.46}, "bader_charge_e": -1.73, "bader_charges_e": {"C1": -0.56, "C3": -0.07, "C4": 0.03, "C8": -0.14, "C10": -0.1, "C11": 0.02, "C15": 0.44, "O18": -0.96, "O19": -0.9}, "work_function_eV": {"clean": 5.2, "with_it": 4.36}, "d_band_centre_of_the_bonded_atoms_when_clean_eV": -1.38, "largest_move_of_a_slab_atom_Å": 0.12, "wavenumbers_cm-1": "1560i 97 99 129 158 194 212 218 234 249 264 317 330 342 351 371 417 429 485 505 524 588 629 765 837 859 883 900 933 942 990 1000 1012 1112 1144 1168 1185 1251 1275 1300 1337 1347 1357 1399 1419 1421 1424 1426 2843 2884 2897 2912 2954 2967 2975 3005 3008", "structure_Å": "C1 0.00 0.00 1.26; H2 -1.30 -0.33 1.52; C3 1.14 0.11 2.13; C4 1.41 -0.92 3.20; H5 1.02 -0.56 4.17; H6 0.91 -1.87 2.97; H7 2.49 -1.10 3.32; C8 2.07 1.26 2.04; H9 3.10 0.98 2.31; C10 1.77 2.69 2.12; C11 0.51 3.13 2.83; H12 0.64 3.05 3.93; H13 0.26 4.18 2.60; H14 -0.36 2.51 2.54; C15 2.99 3.59 2.39; H16 2.96 3.97 3.43; H17 3.93 3.01 2.25; O18 3.08 4.78 1.56; O19 -2.64 -0.27 1.44; Ru(s) -0.48 1.09 -0.35; Ru(s) -0.45 -1.63 -0.25; Ru(s) 1.79 -0.30 0.07; Ru(s) 1.77 2.43 0.02; Ru(s) 4.38 5.11 -0.18; Ru(s) 1.71 5.15 0.08; Ru(s) -3.10 1.13 0.09; Ru(s) -3.12 -1.66 0.09"}}, "run_times": ["a search for a fragment's poses with the learned potential PET-MAD (74 atoms): 418 s on 16 vCPUs (AMD EPYC).", "a search for a step's saddles with the learned potential PET-MAD (75 atoms): 1,828 s on 16 vCPUs (AMD EPYC).", "rev-vdW-DF2 search for a saddle and its ends in our DFT code, with the learned potential PET-MAD choosing the steps, 2 runs (75 atoms): 336 to 509 s each on 16 vCPUs (AMD EPYC).", "rev-vdW-DF2 relaxation of a slab in our DFT code (56 atoms): 27 s on 16 vCPUs (AMD EPYC).", "rev-vdW-DF2 single point on a slab in our DFT code, with a search for lower electronic states, 3 runs (56 to 75 atoms): 19 to 645 s each on 16 vCPUs (AMD EPYC, Intel Xeon).", "r²SCAN+rVV10 single point on a slab in our DFT code, with a search for lower electronic states, 2 runs (56 to 75 atoms): 107 to 397 s each on 16 vCPUs (AMD EPYC, Intel Xeon).", "optB88-vdW single point on a slab in our DFT code, with a search for lower electronic states, 2 runs (56 to 75 atoms): 57 to 68 s each on 16 vCPUs (AMD EPYC, Intel Xeon).", "RPBE single point on a slab in our DFT code, with a search for lower electronic states, 2 runs (56 to 75 atoms): 29 to 35 s each on 16 vCPUs (AMD EPYC).", "searches for saddles and their ends with a learned potential, and not DFT (75 atoms): 16 s on one shared H100.", "rev-vdW-DF2 force constants of an adsorbate by finite differences in our DFT code, 4 runs (75 atoms): 287 to 903 s each on 16 vCPUs (AMD EPYC, Intel Xeon)."]}